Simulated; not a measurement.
{"formula": "Y2FeAuC", "space_group": "P4/mmm", "property": "altermagnetism and spin splitting", "method": {"name": "r²SCAN", "program": "dft", "known_error": "Its classing of a given order agreed with a second analysis for all 137 antiferromagnets in our tests, so it is as sure as the calculated order and structure."}, "notes": ["In the calculated order, spins are opposed in all of the Fe–Fe pairs at 3.74 Å and in none at 4.98 Å. The real crystal's pattern can be another.", "The values leave out spin–orbit coupling.", "The remaining notes are on the crystal's structure and ground state.", "r²SCAN can give a metal moments that are too large, or that the real one lacks, and can choose the wrong order."], "structure": {"cell": {"a": 4.981, "c": 3.738}, "sites": [["Y", "2e", 0, 0.5, 0.5], ["Fe", "1a", 0, 0, 0], ["Au", "1c", 0.5, 0.5, 0], ["C", "1b", 0, 0, 0.5]], "relaxed_in": "r²SCAN", "starting_structure": "a calculated one from the Alexandria database"}, "values": {"is_altermagnet": false, "largest_spin_moment_within_a_sphere_μB": 2.04}, "ground_state": {"method": "r²SCAN", "program": "dft", "energy_above_hull_meV_per_atom": 0, "magnetic_order": "antiferromagnetic"}, "notes_on_the_results": {"notes": ["It isn't an altermagnet, since a translation takes one spin's atoms to the other's, which makes the two spins' bands the same at every k-point. None of the orders that were searched is one."]}}